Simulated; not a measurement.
{"formula": "Fe6Co5Ir", "space_group": "Immm", "property": "relaxed structure and formation energy", "method": {"name": "r²SCAN", "program": "dft", "known_error": "On magnetic metals in our tests, it missed measured formation enthalpies by 0.08 eV per atom and volumes by 2% on average. Its competing phases and elements may have used any of our builds. Put on one zero, their energies agreed within 0.13 meV per atom in nine of ten, but about one magnetic run in fifty ended in another state."}, "notes": ["A learned potential took the relaxation's first steps, and DFT finished it. No distortion of lower symmetry was looked for, except any that an order of spins or orbitals brings, so the crystal may be unstable against one.", "The values with spin–orbit coupling rest on a further run, with no atom moved and the spins started along c. All the others leave it out.", "The hull is built from a list of measured and predicted phases of these elements, in the same method. Most of those were relaxed by a learned potential and then loosely by DFT, which in a few left the potential's cell as it was.", "In our tests the cohesive energies of 22 transition metals missed by 0.4 eV per atom on average, and a compound carries its elements' errors in proportion.", "The states at the Fermi level are averaged over about 0.1 eV.", "A label such as Fe1 counts that element's sites, in the structure's order.", "The formation energy is relative to ferromagnetic bcc Fe, ferromagnetic fcc Co (lower in r²SCAN than its usual form) and fcc Ir.", "Our list of phases has no other structure of this formula, so none was compared.", "r²SCAN puts the magnetic metals Cr, Fe and Co too low in energy beside many of their compounds, so one that has been made can seem unstable, most of all where that element is among its competing phases. In our tests, the formation energies of CoSb, Co₂P, Zr₂Co, HfCo₂, FeGe, FeSi and Cr₃Si lay about 0.1 to 0.2 eV per atom above measured ones, but those of Pt's alloys with Cr or Fe (CrPt₃, FePt, FePt₃ and Fe₃Pt) lay about as far below.", "The magnetic orders were compared without spin–orbit coupling, which is strong on Ir, and can change which is lowest.", "r²SCAN can give a metal moments that are too large, or that the real one lacks, and can choose the wrong order."], "structure": {"cell": {"a": 4.064, "b": 5.75, "c": 12.185}, "sites": [["Fe", "4g", 0, 0.2391, 0], ["Fe", "8l", 0, 0.2553, 0.3296], ["Co", "2b", 0, 0.5, 0.5], ["Co", "4i", 0, 0, 0.1675], ["Co", "4j", 0.5, 0, 0.3345], ["Ir", "2c", 0.5, 0.5, 0]], "relaxed_in": "r²SCAN", "before_relaxation": {"source": "a calculated one from the Alexandria database", "space_group": "Immm", "cell": {"a": 4.076, "b": 5.758, "c": 12.209}, "sites": [["Fe", "4g", 0, 0.2379, 0], ["Fe", "8l", 0, 0.2559, 0.3294], ["Co", "2b", 0, 0.5, 0.5], ["Co", "4i", 0, 0, 0.1678], ["Co", "4j", 0.5, 0, 0.3353], ["Ir", "2c", 0.5, 0.5, 0]]}}, "values": {"formation_energy_eV_per_atom": -0.208, "energy_above_hull_meV_per_atom": 8, "cohesive_energy_eV_per_atom": 5.1, "band_gap_eV": 0.0, "states_at_fermi_level_per_eV_per_atom": 0.42, "unenhanced_sommerfeld_coefficient_mJ_per_K2_per_mol_of_atoms": 1.0, "density_g_per_cm3": 9.59, "volume_Å3_per_atom": 11.86, "magnetic_order": "ferromagnetic", "kind_of_order_is_decided_in_this_method": true, "net_moment_μB_per_formula_unit": 28.45, "formation_energy_with_spin_orbit_eV_per_atom": -0.206, "band_gap_with_spin_orbit_eV": 0.0, "states_at_fermi_level_with_spin_orbit_per_eV_per_atom": 0.41, "dimensions_of_bonding": 3, "is_polar": false, "nearest_neighbours_Å": {"Fe–Co": 2.44, "Fe–Ir": 2.53}, "neighbours": {"Fe1": "6 Co (2 at 2.45, 2 at 2.46 and 2 at 2.51 Å), 2 Ir at 2.53 Å and 5 Fe (1 at 2.75 and 4 at 2.91 Å)", "Fe2": "7 Co at 2.44 to 2.51 Å, 1 Ir at 2.54 Å and 6 Fe (3 at 2.81, 2 at 2.91 and 1 at 2.94 Å)", "Co1": "8 Fe (4 at 2.45 and 4 at 2.51 Å), 2 Ir at 2.87 Å and 4 Co at 2.88 Å", "Co2": "8 Fe (4 at 2.46 and 4 at 2.47 Å) and 6 Co (2 at 2.87 and 4 at 2.88 Å)", "Co3": "8 Fe (2 at 2.44 and 6 at 2.51 Å), 2 Ir at 2.86 Å and 4 Co (2 at 2.87 and 2 at 2.88 Å)", "Ir": "8 Fe (4 at 2.53 and 4 at 2.54 Å) and 6 Co (4 at 2.86 and 2 at 2.87 Å)"}, "lowest_mixture_of_other_formulas": [{"formula": "FeCo", "space_group": "Pm-3m", "share_of_atoms": 0.833, "formation_energy_eV_per_atom": -0.219, "structure_is_from": "the Materials Project"}, {"formula": "FeIr", "space_group": "Pm-3m", "share_of_atoms": 0.167, "formation_energy_eV_per_atom": -0.2, "structure_is_by_analogy": true}], "energy_above_that_mixture_meV_per_atom": 8}, "run_times": {"relaxation_and_ground_state": ["The learned potential PET-OMat, first guess at the structure, which DFT may not use (12 atoms): 7 s on 4 vCPUs (AMD EPYC).", "r²SCAN single point, 18 runs (12 atoms): from 13 s (240 k-points, light settings) to 60 s (240 k-points, spin-polarised, light settings) on 4 vCPUs (Intel Xeon), summing to 9.7 min.", "r²SCAN single point, 22 runs (spin-polarised): from 10 s (24 atoms, 120 k-points, light settings) to 98 s (48 atoms, 60 k-points, light settings) on 16 vCPUs, summing to 11 min.", "r²SCAN relaxation, 5 runs (spin-polarised): from 10 s (12 atoms, 243 k-points, 5 steps) to 3.5 min (48 atoms, 105 k-points, 7 steps) on 16 vCPUs, summing to 6.2 min.", "r²SCAN single point with band energies (12 atoms, 576 k-points, bands at 249 k-points, spin-polarised): 50 s on 16 vCPUs (Intel Xeon).", "r²SCAN single point with density of states (12 atoms, 135 k-points, 1,080-point k-mesh for the density of states, spin-polarised): 62 s on 16 vCPUs (Intel Xeon).", "r²SCAN+SOC single point with density of states (12 atoms, 135 k-points, 1,080-point k-mesh for the density of states): 80 s on 16 vCPUs (Intel Xeon).", "Together these used 6.1 vCPU-hours."]}}